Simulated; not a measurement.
{"formula": "Ba2GeTe2S2", "space_group": "P2_1/m", "property": "refractive index and optical absorption", "method": {"name": "r²SCAN+rVV10 by independent particles, moved to HSE06's gap, without excitons, local fields, phonons or spin–orbit coupling", "program": "dft", "known_error": "In our tests on 54 crystals with direct gaps over 1.2 eV, it missed the refractive index measured below the gap by 3% on average, while Abbe numbers were about a quarter too high, and absorption near the edge was often only half the measured."}, "notes": ["If p, d or f levels of Te form a band edge, spin–orbit coupling mixes them, which can brighten a weak or forbidden transition, though not one that parity forbids, and can shrink the spread between polarisations.", "The onsets share the error of HSE06's gap. In our tests on 150 semiconductors to which it gave 1 to 4 eV, HSE06 missed the measured gap by 0.3 eV on average, and was up to about 1 eV too narrow in ionic ones.", "The remaining notes are on the crystal's structure and ground state.", "Without spin–orbit coupling, a narrow gap in r²SCAN+rVV10 of a compound of Sb, Te, Hg or Tl can be too wide as well as too narrow.", "With spin–orbit coupling a gap in r²SCAN+rVV10 is usually too narrow, so it needn't be nearer the real one than the gap without."], "caution": "Some of these results are doubtful; see the notes after them.", "structure": {"cell": {"a": 7.319, "b": 7.034, "c": 9.111, "beta": 108.2}, "sites": [["Ba", "2e", 0.2117, 0.25, 0.0529], ["Ba", "2e", 0.2097, 0.25, 0.5521], ["Ge", "2e", 0.7841, 0.25, 0.1963], ["Te", "2e", 0.6121, 0.25, 0.4032], ["Te", "2e", 0.6139, 0.25, 0.9036], ["S", "4f", 0.0144, 0.504, 0.7519]], "relaxed_in": "r²SCAN+rVV10", "starting_structure": "a calculated one from the Open Quantum Materials Database"}, "values": {"refractive_index_at_long_wavelengths": 2.49, "electronic_permittivity": 6.2, "refractive_index_at_589_nm": 2.75, "refractive_index_at_589_nm_by_polarisation": {"along b": 2.55, "perpendicular to the bc plane": 2.66, "along c": 3.03}, "birefringence_at_long_wavelengths": 0.256, "birefringence_at_589_nm": 0.481, "abbe_number": null, "onset_of_direct_absorption_at_1_per_μm_eV": 2.33, "onset_above_band_gap_eV": 0.71, "onset_of_direct_absorption_at_10_per_μm_eV": 2.68, "direct_absorption_at_589_nm_per_μm": 0.35, "efficiency_of_an_ideal_solar_cell_0.5_μm_thick_by_direct_absorption_percent": 13.7}, "ground_state": {"method": "r²SCAN+rVV10", "program": "dft", "energy_above_hull_meV_per_atom": 0, "magnetic_order": "none"}, "notes_on_the_results": {"notes": ["Every transition is moved up by 0.49 eV, which makes the least direct gap 1.79 eV, as in HSE06. The band gap in HSE06 is 1.61 eV, and without phonons nothing is absorbed between the two.", "The transition across r²SCAN+rVV10's least direct gap, at Γ, is weak: its Kane energy 2|p|²/m is 0.21 eV, as a mean over polarisations. The first transition at that point whose mean Kane energy is 1 eV or more lies 0.65 eV higher.", "Direct absorption that is under 1 per μm, but can still matter in a thick piece, begins at the least direct gap of 1.79 eV.", "Some polarisation reaches 1 per μm at 2.31 eV, and at 2.46 eV all of them do, a spread of 0.15 eV. The first polarisation lies along a and the last along b, 90° apart.", "Up to 9 eV, the mean ε₂, smoothed, has peaks of 3.3 at 3.1 eV and 11 at 6.0 eV.", "Light of 589 nm lies above the direct gap, so the index there is the real part of a complex one, which we haven't tested and which can change fast with the wavelength. The mean index rises by 0.3093 from 656 to 486 nm, for an Abbe number of 5.7, which doesn't count, since the crystal absorbs at or near those wavelengths.", "Sunlight (AM1.5G) offers 25.1 mA/cm² above the band gap of 1.61 eV, of which a film 500 nm thick on a mirror, with no reflection at its front, absorbs 11.5 by direct transitions. With only the radiative loss of a perfect absorber with that gap, a film's efficiency would be 13.7%.", "Spin–orbit coupling, which is left out, narrows the least direct gap by 0.13 eV, and may move the onsets by as much."]}, "run_times": {"this_property": ["HSE06 single point with band energies (14 atoms, 36 k-points, bands at 5 k-points): 26 s on 32 vCPUs (AMD EPYC).", "r²SCAN+rVV10 single point with independent-particle optics, 2 runs (14 atoms, 36 k-points): 42 s (1 k-point for the optics, 43 empty bands) and 12 min (98 empty bands) on 4 vCPUs (AMD EPYC).", "Together these used 65 vCPU-minutes."]}}